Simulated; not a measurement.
{"subject": "A step of wet etching: the In–O bond of In(OH)₂(H₂O)–OIn(OH)₂(H₂O), attacked in water by NH₃, with 3 further water molecules", "context": "The cluster is a free molecule that stands for one site of In₂O₃, with no lattice to hold it. A metal starts with at most four neighbours here, fewer than it has in many solids, and so may react far more easily than its film. Its levels include its uptake of water, which is taken to be fast, so they aren't like for like with a nonmetal's. It can take up only the case's own few waters, which it shares with any second metal, so it may still have too few. The etchant is met in ammonia and the SC-1 clean. Clusters and etchants are crossed systematically, so this needn't be a workable etch, and one step's rate isn't a film's etch rate.", "cluster_smiles": "[OH][In]([OH])(<-[OH2])[O:2][In:1]([OH])([OH])<-[OH2]", "etchant_smiles": "[NH3:3]", "numbered_atoms": "1 is the centre, 2 leaves it, and 3 or an atom like it attacks. Protons on N, O, S and halogens are free to move, so the names are of the starting forms.", "total_charge": 0, "method": {"search": "A learned potential (OrbMol-v2), with a correction for the solvent that we fitted to DFT, searched at random for the complexes, intermediates and saddles, with protons passing directly or by way of the other molecules. It kept only paths on which the named etchant breaks the named bond, though a water may bind the centre too, and which leave the cluster's other bonds whole. So an attack by another of the molecules, on another bond or on a capping group may be faster. It also left out structures with a further bridge to a metal, which can be much lower. Most of that search ran on a quicker network that we taught to copy the potential, which then refined the lowest. A second search tried more of the waters on each metal, and other ways of sharing them and their protons, at the minima and saddles of the likelier paths, and a third did so again at those that then seemed to decide the barrier. DFT converged those that seemed clearly lower, and ωB97M-V chose among them. B3LYP-D4 binds each of a metal's ligands about 10 kJ/mol more weakly than ωB97M-V. That, and its liking for H₃O⁺, were then allowed for in choosing those forms, the paths and the side wells. All structures are closed shells, so no path by way of radicals, or of the solid's own electrons and holes, was searched.", "structures_and_vibrations": "B3LYP-D4 in PySCF, in a C-PCM continuum of water with SMD's radii (but at least 2 Å for metals), then converged the lowest candidates, followed each saddle downhill to both its ends by relaxations in short steps, and gave the vibrations, by differences of its forces. Its basis is def2-SVP on H to F, and def2-TZVP on heavier atoms without the main groups' f functions, with diffuse functions on N, chalcogens and halogens. Every structure, vibration and energy here is from DFT or beyond. ", "energies": "Final energies are single points by PySCF, in the def2-TZVPD basis with density fitting, in SMD's continuum of water at 25 °C, with SMD18's radii for Br and I and at least 2 Å for each metal. Elements past Kr have def2's scalar-relativistic core potentials, and there is no other relativity, no spin–orbit coupling and no counterpoise correction. The second continuum is C-PCM, with 1.2 times the van der Waals radii (1.32 Å for H, and at least 2.4 Å for metals) and no surface tensions. The values in a vacuum are on the same structures. There most ions with two or more negative charges don't bind their last electrons, which only the basis holds in. CCSD(T) is a composite estimate of its basis limit in a vacuum, with ωB97M-V's solvation energy added: Hartree–Fock in quadruple zeta, MP2's correlation extrapolated from triple and quadruple zeta (both by PySCF), and Psi4's DLPNO-CCSD(T) less its local MP2 in triple zeta, with its normal cut-offs, but for a tight one on pairs and looser ones on triples. The bases are jun-cc-pV(n+d)Z for H, B to F and Al to Cl, cc-pwCVnZ for the d block, and aug-cc-pwCVnZ less its highest diffuse shell for the heavier p block, with core potentials from Cu on. The d block's outer cores and the heavier p block's d shells are correlated, and other cores are frozen. On 14 small reactions of ours, the local approximation was 0.014 eV (0.6% of their mean size) from canonical CCSD(T) on average, and at most 0.04 eV (3%), and bound every complex a little too weakly.", "charges_and_bond_orders": "Charges, Wiberg's bond orders (both in intrinsic atomic orbitals) and frontier levels are ωB97M-V's in SMD. Atoms are numbered by their lines in that point's own structure, and angles are in degrees.", "free_energies": "A free energy adds to each method's energy the zero-point and thermal terms of a rigid rotor and harmonic oscillator, with Grimme's free-rotor entropy for soft modes, at 1 mol/L. Each state is the lowest arrangement that was found for it, with no symmetry number or entropy of conformers, so values are for one bond. Changes of conformer and of hydrogen bonds, the moves of protons away from an intermediate's centre or within the reactants' and products' complexes, and a metal's uptake of water are all taken to be fast.", "barriers_and_rates": "The barrier is the largest rise in free energy along the path, from the separate reactants, their complex, or any intermediate that is reached before that rise's top. B3LYP-D4, with estimated thermal terms, judges which minima off the path are so reached. But where such a minimum seemed deep enough to raise the barrier, and its way in lay within about 30 kJ/mol of that top, ωB97M-V at 25 °C settles it for all methods. Every method's barrier is along the path that is lowest by ωB97M-V, which needn't be its own lowest. Rates are Eyring's, with no tunnelling or recrossing. The continuum is that of pure water at 25 °C at every temperature, which is a rough stand-in for a hot or concentrated bath, and its own entropy is counted in the energy. Bringing molecules together costs a gas's entropy here, so a barrier from the separate reactants probably grows too fast with temperature, by roughly 15 kJ/mol in 100 K, and these rates give no reliable activation energy."}, "known_errors": "These calculations missed their check against measurements, in every method. On 31 measured rates of molecules in water, ωB97M-V's barriers are 13 kJ/mol (17%) off on average, which is over a hundredfold in rate. It orders 49 of 53 clearly different pairs of molecules' rates rightly, but its differences are about as far off as the measured ones are large. Against 19 etch rates of Si, Ge and their compounds, each taken as one site's barrier, it's 27 kJ/mol (30%) off, and orders only 16 of 21 clear pairs rightly, so it doesn't predict selectivities. Its 22 activation energies are 30 kJ/mol (51%) too low on average. No molecule tested an oxidation, fluoride's attack on Si, or any bond of Si or Ge but Si–O, and nothing tested HfO₂, ZrO₂, a low-k film or any III–V compound but AlN. For metals, ωB97M-V's barriers are 15 kJ/mol (29%) too low on average for eight exchanges on dissolved Al and Ga. Against nine etch rates of metals' oxides they are 44 (54%) too low, and order only 8 of 14 clear pairs rightly. In our own tests, three new searches in place of the one, with an earlier and less thorough way of following them up, moved 102 barriers by 4 kJ/mol (6%) on average, 13 of them by over 10, and by at most 26. Converging and vibrating the structures again in a triple-zeta basis on every atom moved 21 smaller cases' barriers by 1.2 kJ/mol (1.4%) on average, and by at most 4. The forces leave out the grid's response. Adding it, on a finer grid, moved 34 structures' free energies by 0.3 kJ/mol on average (0.4% of a typical barrier), and by at most 3.", "separate_reactants": {"about": "The zero of every level is the cluster alone at 1 mol/L, and the etchant together with its waters at 1 mol/L, each in the continuum. The cluster's form has OH(In) and OH(In)(In) in place of the named form's O(In)(In) and OH₂(In), since none was found that is clearly lower by ωB97M-V. Its metal has taken up no more water there, so the other levels include any that it then binds.", "cluster": {"centre": "In6", "centre's_charge": 1.66, "centre's_neighbours": [{"atoms": "In6–O5", "group": "OH(In), which leaves", "length_ang": 2.16, "bond_order": 0.38, "charge": -0.91, "hydrogen_bonds_accepted": 0}, {"atoms": "In6–O7", "group": "OH", "length_ang": 2.063, "bond_order": 0.56, "charge": -0.96, "hydrogen_bonds_accepted": 1, "angle_from_the_leaving_atom": 94}, {"atoms": "In6–O8", "group": "OH", "length_ang": 2.091, "bond_order": 0.5, "charge": -0.92, "hydrogen_bonds_accepted": 1, "angle_from_the_leaving_atom": 99}, {"atoms": "In6–O9", "group": "OH", "length_ang": 2.041, "bond_order": 0.64, "charge": -0.98, "hydrogen_bonds_accepted": 0, "angle_from_the_leaving_atom": 112}], "highest_filled_eV": -10.6, "lowest_empty_eV": -0.136}, "etchant_with_its_waters": {"molecules": "NH₃ + 3 H₂O", "highest_filled_eV": -10.594, "imaginary_modes_counted_as_real_per_cm": ["14i"]}}, "mechanism": "binding first: the metal takes a new group, beside its waters or in place of one, and the bond breaks afterwards", "lowest_path_found": [{"point": "the reactants' complex", "molecules": "In₂H₁₃O₁₀⁻ + NH₄⁺", "free_energy_at_25_C_kJ_per_mol": {"ωB97M-V": -40.9, "PBE0-D3(BJ)": -29.2, "r²SCAN-D4": -56.6, "LC-ωPBE-D3(BJ)": -35.2, "ωB97M-V in C-PCM": -64.6}, "energy_without_thermal_terms_by_ωB97M-V_kJ_per_mol": -115.1, "centre": "In6", "centre's_charge": 1.54, "centre's_neighbours": [{"atoms": "In6–O5", "group": "OH(In), which leaves", "length_ang": 2.208, "bond_order": 0.34, "charge": -0.91, "hydrogen_bonds_accepted": 0}, {"atoms": "In6–O7", "group": "OH", "length_ang": 2.131, "bond_order": 0.46, "charge": -0.96, "hydrogen_bonds_accepted": 1, "angle_from_the_leaving_atom": 84}, {"atoms": "In6–O8", "group": "OH", "length_ang": 2.113, "bond_order": 0.52, "charge": -1.03, "hydrogen_bonds_accepted": 0, "angle_from_the_leaving_atom": 172}, {"atoms": "In6–O9", "group": "OH₂", "length_ang": 2.381, "bond_order": 0.21, "charge": -0.72, "hydrogen_bonds_accepted": 0, "angle_from_the_leaving_atom": 83}, {"atoms": "In6–O11", "group": "OH", "length_ang": 2.14, "bond_order": 0.44, "charge": -0.93, "hydrogen_bonds_accepted": 1, "angle_from_the_leaving_atom": 84}, {"atoms": "In6–O13", "group": "OH₂", "length_ang": 2.304, "bond_order": 0.26, "charge": -0.76, "hydrogen_bonds_accepted": 0, "angle_from_the_leaving_atom": 95}]}, {"point": "saddle 1", "what": "Between the two ends of its descents, In6–N10 forms.", "unstable_mode_per_cm": "124i", "that_mode_mostly_changes": ["In6–N10"], "free_energy_at_25_C_kJ_per_mol": {"ωB97M-V": -22.0, "PBE0-D3(BJ)": -10.0, "r²SCAN-D4": -29.9, "LC-ωPBE-D3(BJ)": -13.8, "ωB97M-V in C-PCM": -46.7}, "energy_without_thermal_terms_by_ωB97M-V_kJ_per_mol": -90.9, "centre": "In6", "centre's_charge": 1.6, "centre's_neighbours": [{"atoms": "In6–O5", "group": "OH(In), which leaves", "length_ang": 2.118, "bond_order": 0.41, "charge": -0.91, "hydrogen_bonds_accepted": 0}, {"atoms": "In6–O7", "group": "OH", "length_ang": 2.049, "bond_order": 0.62, "charge": -0.98, "hydrogen_bonds_accepted": 0, "angle_from_the_leaving_atom": 116}, {"atoms": "In6–O8", "group": "OH", "length_ang": 2.087, "bond_order": 0.5, "charge": -0.93, "hydrogen_bonds_accepted": 1, "angle_from_the_leaving_atom": 104}, {"atoms": "In6–N10", "group": "NH₃", "length_ang": 3.08, "bond_order": 0.09, "charge": -0.84, "hydrogen_bonds_accepted": 1, "angle_from_the_leaving_atom": 64}, {"atoms": "In6–O11", "group": "OH", "length_ang": 2.092, "bond_order": 0.5, "charge": -0.93, "hydrogen_bonds_accepted": 1, "angle_from_the_leaving_atom": 95}]}, {"point": "intermediate 1", "what": "an intermediate with the bond whole, and a new group other than water on the metal", "molecules": "In₂H₁₅NO₉ + H₂O", "free_energy_at_25_C_kJ_per_mol": {"ωB97M-V": -66.8, "PBE0-D3(BJ)": -53.3, "r²SCAN-D4": -77.5, "LC-ωPBE-D3(BJ)": -59.0, "ωB97M-V in C-PCM": -95.8}, "energy_without_thermal_terms_by_ωB97M-V_kJ_per_mol": -145.7, "centre": "In6", "centre's_charge": 1.56, "centre's_neighbours": [{"atoms": "In6–O5", "group": "OH(In), which leaves", "length_ang": 2.19, "bond_order": 0.35, "charge": -0.91, "hydrogen_bonds_accepted": 0}, {"atoms": "In6–O7", "group": "OH", "length_ang": 2.101, "bond_order": 0.54, "charge": -1.02, "hydrogen_bonds_accepted": 0, "angle_from_the_leaving_atom": 169}, {"atoms": "In6–O8", "group": "OH₂", "length_ang": 2.293, "bond_order": 0.28, "charge": -0.76, "hydrogen_bonds_accepted": 0, "angle_from_the_leaving_atom": 89}, {"atoms": "In6–O9", "group": "OH₂", "length_ang": 2.354, "bond_order": 0.24, "charge": -0.75, "hydrogen_bonds_accepted": 0, "angle_from_the_leaving_atom": 80}, {"atoms": "In6–N10", "group": "NH₃", "length_ang": 2.283, "bond_order": 0.33, "charge": -0.81, "hydrogen_bonds_accepted": 0, "angle_from_the_leaving_atom": 88}, {"atoms": "In6–O11", "group": "OH", "length_ang": 2.132, "bond_order": 0.45, "charge": -0.94, "hydrogen_bonds_accepted": 1, "angle_from_the_leaving_atom": 88}]}, {"point": "saddle 2", "what": "Between the two ends of its descents, In6–O5 breaks.", "unstable_mode_per_cm": "111i", "that_mode_mostly_changes": ["O5–In6"], "free_energy_at_25_C_kJ_per_mol": {"ωB97M-V": -23.3, "PBE0-D3(BJ)": -16.7, "r²SCAN-D4": -37.3, "LC-ωPBE-D3(BJ)": -18.1, "ωB97M-V in C-PCM": -48.0}, "energy_without_thermal_terms_by_ωB97M-V_kJ_per_mol": -106.4, "centre": "In6", "centre's_charge": 1.59, "centre's_neighbours": [{"atoms": "In6–O5", "group": "OH(In), which leaves", "length_ang": 2.953, "bond_order": 0.08, "charge": -0.92, "hydrogen_bonds_accepted": 1}, {"atoms": "In6–O7", "group": "OH", "length_ang": 2.073, "bond_order": 0.58, "charge": -1.01, "hydrogen_bonds_accepted": 0, "angle_from_the_leaving_atom": 160}, {"atoms": "In6–O8", "group": "OH₂", "length_ang": 2.222, "bond_order": 0.34, "charge": -0.77, "hydrogen_bonds_accepted": 0, "angle_from_the_leaving_atom": 88}, {"atoms": "In6–O9", "group": "OH₂", "length_ang": 2.25, "bond_order": 0.3, "charge": -0.77, "hydrogen_bonds_accepted": 0, "angle_from_the_leaving_atom": 56}, {"atoms": "In6–N10", "group": "NH₃", "length_ang": 2.27, "bond_order": 0.35, "charge": -0.81, "hydrogen_bonds_accepted": 0, "angle_from_the_leaving_atom": 79}, {"atoms": "In6–O11", "group": "OH", "length_ang": 2.099, "bond_order": 0.49, "charge": -0.93, "hydrogen_bonds_accepted": 1, "angle_from_the_leaving_atom": 83}]}, {"point": "the products' complex", "molecules": "InH₆O₅⁻ + InH₉NO₄⁺ + H₂O", "free_energy_at_25_C_kJ_per_mol": {"ωB97M-V": -31.1, "PBE0-D3(BJ)": -29.3, "r²SCAN-D4": -46.4, "LC-ωPBE-D3(BJ)": -29.0, "ωB97M-V in C-PCM": -52.5}, "energy_without_thermal_terms_by_ωB97M-V_kJ_per_mol": -110.5, "centre": "In6", "centre's_charge": 1.61, "centre's_neighbours": [{"atoms": "In6–O5", "group": "OH(In), which leaves", "length_ang": 3.789, "bond_order": 0, "charge": -0.92, "hydrogen_bonds_accepted": 1}, {"atoms": "In6–O7", "group": "OH", "length_ang": 2.064, "bond_order": 0.6, "charge": -1.0, "hydrogen_bonds_accepted": 0}, {"atoms": "In6–O8", "group": "OH₂", "length_ang": 2.246, "bond_order": 0.32, "charge": -0.77, "hydrogen_bonds_accepted": 0}, {"atoms": "In6–O9", "group": "OH₂", "length_ang": 2.19, "bond_order": 0.34, "charge": -0.78, "hydrogen_bonds_accepted": 0}, {"atoms": "In6–N10", "group": "NH₃", "length_ang": 2.284, "bond_order": 0.34, "charge": -0.81, "hydrogen_bonds_accepted": 0}, {"atoms": "In6–O11", "group": "OH", "length_ang": 2.086, "bond_order": 0.51, "charge": -0.93, "hydrogen_bonds_accepted": 1}]}], "barrier": {"at_25_C_kJ_per_mol": {"ωB97M-V": 43.6, "PBE0-D3(BJ)": 36.6, "r²SCAN-D4": 40.2, "LC-ωPBE-D3(BJ)": 40.9, "ωB97M-V in C-PCM": 47.8}, "range_over_the_methods_kJ_per_mol": 11.2, "that_range_as_percent_of_ωB97M-V's_barrier": 26, "by_ωB97M-V_it_runs": "from intermediate 1 to saddle 2", "its_parts_by_ωB97M-V_kJ_per_mol": {"energy_in_a_vacuum": 65.7, "the_continuum": -26.4, "zero_point_energy": 0.9, "thermal_enthalpy": -3.4, "minus_T_times_entropy": 6.8}, "the_same_rise_by_the_structures'_B3LYP-D4_kJ_per_mol": 37.7}, "rates": [{"celsius": 25, "barrier_by_ωB97M-V_kJ_per_mol": 43.6, "log10_of_the_rate_per_second_with_1_mol_per_L_of_etchant": {"ωB97M-V": 5.2, "PBE0-D3(BJ)": 6.4, "r²SCAN-D4": 5.8, "LC-ωPBE-D3(BJ)": 5.6, "ωB97M-V in C-PCM": 4.4}}, {"celsius": 80, "barrier_by_ωB97M-V_kJ_per_mol": 44.7, "log10_of_the_rate_per_second_with_1_mol_per_L_of_etchant": {"ωB97M-V": 6.3, "PBE0-D3(BJ)": 7.3, "r²SCAN-D4": 6.8, "LC-ωPBE-D3(BJ)": 6.6, "ωB97M-V in C-PCM": 5.6}}], "another_path": {"mechanism": "binding first: the metal takes a new group, beside its waters or in place of one, and the bond breaks afterwards", "points": ["the reactants' complex", "saddle 1", "intermediate 1", {"point": "saddle 3", "what": "Between the two ends of its descents, H21 moves from O13 to O5 and H23 moves from O12 to O13.", "unstable_mode_per_cm": "1085i", "that_mode_mostly_changes": ["O13–H21", "O5–H21", "O12–H23", "O13–H23"], "free_energy_at_25_C_kJ_per_mol": {"ωB97M-V": -21.4, "PBE0-D3(BJ)": -17.6, "r²SCAN-D4": -44.8, "LC-ωPBE-D3(BJ)": -20.8, "ωB97M-V in C-PCM": -40.7}, "energy_without_thermal_terms_by_ωB97M-V_kJ_per_mol": -78.5, "centre": "In6", "centre's_charge": 1.59, "centre's_neighbours": [{"atoms": "In6–O5", "group": "OH₂(In), which leaves", "length_ang": 2.29, "bond_order": 0.27, "charge": -0.76, "hydrogen_bonds_accepted": 0}, {"atoms": "In6–O7", "group": "OH", "length_ang": 2.073, "bond_order": 0.58, "charge": -1.01, "hydrogen_bonds_accepted": 0, "angle_from_the_leaving_atom": 91}, {"atoms": "In6–O8", "group": "OH", "length_ang": 2.097, "bond_order": 0.49, "charge": -0.93, "hydrogen_bonds_accepted": 1, "angle_from_the_leaving_atom": 85}, {"atoms": "In6–O9", "group": "OH", "length_ang": 2.1, "bond_order": 0.48, "charge": -0.93, "hydrogen_bonds_accepted": 1, "angle_from_the_leaving_atom": 83}, {"atoms": "In6–N10", "group": "NH₃", "length_ang": 2.293, "bond_order": 0.34, "charge": -0.8, "hydrogen_bonds_accepted": 0, "angle_from_the_leaving_atom": 177}], "other_changing_bonds": [{"atoms": "O5–H21", "length_ang": 1.187, "bond_order": 0.44}, {"atoms": "O12–H23", "length_ang": 1.288, "bond_order": 0.36}, {"atoms": "O13–H21", "length_ang": 1.237, "bond_order": 0.4}, {"atoms": "O13–H23", "length_ang": 1.147, "bond_order": 0.49}]}, {"point": "intermediate 2", "what": "an intermediate with the bond whole, and a new group other than water on the metal", "molecules": "In₂H₁₅NO₉ + H₂O", "free_energy_at_25_C_kJ_per_mol": {"ωB97M-V": -27.8, "PBE0-D3(BJ)": -17.6, "r²SCAN-D4": -39.7, "LC-ωPBE-D3(BJ)": -22.3, "ωB97M-V in C-PCM": -46.9}, "energy_without_thermal_terms_by_ωB97M-V_kJ_per_mol": -96.1, "centre": "In6", "centre's_charge": 1.58, "centre's_neighbours": [{"atoms": "In6–O5", "group": "OH₂(In), which leaves", "length_ang": 2.384, "bond_order": 0.21, "charge": -0.69, "hydrogen_bonds_accepted": 0}, {"atoms": "In6–O7", "group": "OH", "length_ang": 2.095, "bond_order": 0.54, "charge": -1.02, "hydrogen_bonds_accepted": 0, "angle_from_the_leaving_atom": 89}, {"atoms": "In6–O8", "group": "OH₂", "length_ang": 2.249, "bond_order": 0.3, "charge": -0.77, "hydrogen_bonds_accepted": 0, "angle_from_the_leaving_atom": 84}, {"atoms": "In6–O9", "group": "OH", "length_ang": 2.125, "bond_order": 0.48, "charge": -0.95, "hydrogen_bonds_accepted": 1, "angle_from_the_leaving_atom": 89}, {"atoms": "In6–N10", "group": "NH₃", "length_ang": 2.274, "bond_order": 0.34, "charge": -0.81, "hydrogen_bonds_accepted": 0, "angle_from_the_leaving_atom": 168}, {"atoms": "In6–O11", "group": "OH₂", "length_ang": 2.246, "bond_order": 0.3, "charge": -0.76, "hydrogen_bonds_accepted": 0, "angle_from_the_leaving_atom": 83}], "imaginary_modes_counted_as_real_per_cm": ["51i"]}, {"point": "saddle 4", "what": "Between the two ends of its descents, In6–O5 breaks and H28 moves from O11 to O12.", "unstable_mode_per_cm": "560i", "that_mode_mostly_changes": ["O12–H28", "O11–H28"], "free_energy_at_25_C_kJ_per_mol": {"ωB97M-V": -17.0, "PBE0-D3(BJ)": -11.3, "r²SCAN-D4": -36.1, "LC-ωPBE-D3(BJ)": -13.1, "ωB97M-V in C-PCM": -34.0}, "energy_without_thermal_terms_by_ωB97M-V_kJ_per_mol": -84.5, "centre": "In6", "centre's_charge": 1.57, "centre's_neighbours": [{"atoms": "In6–O5", "group": "OH₂(In), which leaves", "length_ang": 2.595, "bond_order": 0.14, "charge": -0.7, "hydrogen_bonds_accepted": 0}, {"atoms": "In6–O7", "group": "OH", "length_ang": 2.096, "bond_order": 0.55, "charge": -1.02, "hydrogen_bonds_accepted": 0, "angle_from_the_leaving_atom": 166}, {"atoms": "In6–O8", "group": "OH₂", "length_ang": 2.281, "bond_order": 0.29, "charge": -0.76, "hydrogen_bonds_accepted": 0, "angle_from_the_leaving_atom": 97}, {"atoms": "In6–O9", "group": "OH", "length_ang": 2.101, "bond_order": 0.51, "charge": -0.95, "hydrogen_bonds_accepted": 1, "angle_from_the_leaving_atom": 81}, {"atoms": "In6–N10", "group": "NH₃", "length_ang": 2.272, "bond_order": 0.34, "charge": -0.81, "hydrogen_bonds_accepted": 0, "angle_from_the_leaving_atom": 78}, {"atoms": "In6–O11", "group": "OH₂", "length_ang": 2.179, "bond_order": 0.36, "charge": -0.82, "hydrogen_bonds_accepted": 0, "angle_from_the_leaving_atom": 72}], "other_changing_bonds": [{"atoms": "O11–H28", "length_ang": 1.172, "bond_order": 0.46}, {"atoms": "O12–H28", "length_ang": 1.251, "bond_order": 0.38}], "other_imaginary_modes_counted_as_real_per_cm": ["23i"]}, "the products' complex"], "barrier_at_25_C_kJ_per_mol": {"ωB97M-V": 49.8, "PBE0-D3(BJ)": 42.0, "r²SCAN-D4": 41.4, "LC-ωPBE-D3(BJ)": 46.0, "ωB97M-V in C-PCM": 61.8}}, "net_reaction": {"about": "That bond's reaction with the neutral reagent, between separate molecules in the continuum with no explicit water, each at 1 mol/L but for water, which is pure. The form of [OH][In]([OH])(<-[OH2])[O][In]([OH])([OH])<-[OH2] that is used has OH(In) and OH(In)(In) in place of the named form's O(In)(In) and OH₂(In), since none was found that is clearly lower by ωB97M-V. The form of [NH2][In]([OH])([OH])<-[OH2] that is used has NH₃(In) and OH(In) in place of the named form's NH₂(In) and OH₂(In), since none was found that is clearly lower by ωB97M-V. Against eight measured equilibria, ωB97M-V's net reactions are 28 kJ/mol (109%) too favourable for the four in which HF replaces a borate's OH, and 6 (47%) off on average for the rest.", "smiles": "N + [OH][In]([OH])(<-[OH2])[O][In]([OH])([OH])<-[OH2] >> [NH2][In]([OH])([OH])<-[OH2] + [OH][In]([OH])([OH])<-[OH2]", "free_energy_at_25_C_kJ_per_mol": {"ωB97M-V": -3.6, "PBE0-D3(BJ)": -2.0, "r²SCAN-D4": 3.2, "LC-ωPBE-D3(BJ)": -6.9, "CCSD(T)": -5.3, "ωB97M-V in C-PCM": 4.2}, "energy_without_thermal_terms_by_ωB97M-V_kJ_per_mol": 23.2}, "starts_in_the_search": 10972, "series": ["M(OH)₂(H₂O)–OM(OH)₂(H₂O), in which what changes is the element M", "In(OH)₂(H₂O) bound to a metal through O, in which what changes is the group that leaves", "In(OH)₂(H₂O)–OIn(OH)₂(H₂O) with each etchant"], "structures_ang": {"the separate cluster": ["O 0.322 1.838 3.271", "In 0.537 1.237 1.348", "O 1.541 2.060 -0.217", "O 1.267 -0.824 1.585", "O -1.245 0.577 0.370", "In -0.916 -0.709 -1.333", "O 0.227 0.681 -2.341", "O 0.391 -2.078 -0.445", "O -2.656 -1.521 -2.023", "H 0.375 2.805 3.319", "H 1.168 1.620 -1.017", "H 0.954 -1.406 0.780", "H 2.234 -0.898 1.639", "H 0.788 0.245 -3.000", "H -0.058 -2.907 -0.220", "H -1.901 0.219 0.989", "H -3.028 -0.939 -2.705"], "the reactants' complex": ["O -1.114 1.238 3.815", "In -0.978 0.674 1.822", "O 0.497 2.421 1.623", "O -2.149 -1.118 1.830", "O 0.641 -0.453 0.990", "In 1.398 -0.071 -1.049", "O 0.529 -1.966 -1.496", "O 2.387 0.257 -2.887", "O 3.338 -1.182 -0.232", "N -2.077 -1.875 -0.785", "O 2.130 1.751 -0.198", "O -1.979 1.656 0.245", "O -0.522 0.987 -1.760", "H -1.652 0.584 4.284", "H 1.189 2.199 0.880", "H 2.228 2.428 -0.884", "H -1.051 -1.928 -1.090", "H 0.642 -2.161 -2.438", "H 2.203 -0.483 -3.484", "H 3.320 -1.254 0.737", "H 0.429 -1.396 1.061", "H -2.149 -1.598 0.243", "H -2.561 -1.176 -1.355", "H -2.529 -2.782 -0.931", "H 1.006 2.556 2.437", "H -3.038 -0.945 2.175", "H 4.150 -0.687 -0.431", "H -2.850 1.251 0.121", "H -0.310 1.791 -2.258", "H -1.130 1.284 -0.987"], "saddle 1": ["O 2.181 2.491 1.206", "In 0.704 1.100 0.692", "O 2.331 -0.049 -0.404", "O -1.497 0.617 3.571", "O -0.824 -0.190 -0.149", "In -0.660 -0.978 -2.108", "O -2.128 -2.291 -2.675", "O 1.338 -1.564 -2.251", "O 0.724 -0.160 2.408", "N -0.708 -3.032 0.187", "O -0.708 0.885 -3.058", "O 0.261 2.352 -1.167", "O -1.009 2.372 1.609", "H 1.773 3.238 1.668", "H 2.989 0.532 -0.816", "H -1.354 1.843 2.382", "H -0.235 -3.127 1.089", "H -2.540 -1.963 -3.489", "H 1.439 -2.508 -2.057", "H -0.615 0.251 3.239", "H -0.832 -1.047 0.331", "H -1.635 -3.450 0.296", "H 1.507 0.044 2.941", "H -0.195 -3.628 -0.466", "H -0.194 0.877 -3.880", "H -1.328 0.931 4.472", "H -0.079 1.821 -1.971", "H 1.052 2.829 -1.463", "H -1.756 2.477 0.999", "H 1.997 -0.674 -1.139"], "intermediate 1": ["O 1.033 3.376 2.281", "In 1.004 1.535 1.331", "O 2.675 0.500 0.572", "O 0.670 0.198 2.967", "O -0.782 0.782 0.407", "In -0.652 -0.535 -1.339", "O -0.752 -2.046 -2.794", "O 1.281 -1.427 -0.486", "O -1.727 -1.989 0.169", "N -2.730 0.193 -1.941", "O 0.373 1.029 -2.363", "O 1.152 2.738 -0.640", "O 0.247 -2.163 1.965", "H 0.902 3.237 3.231", "H 3.136 1.047 -0.082", "H 0.428 -1.270 2.423", "H -2.971 -0.091 -2.894", "H 0.068 -2.561 -2.781", "H 1.898 -0.686 -0.162", "H -1.877 -2.854 -0.246", "H -1.357 0.387 1.079", "H -3.459 -0.175 -1.324", "H -1.092 -2.155 0.920", "H -2.794 1.214 -1.905", "H 1.102 0.678 -2.896", "H 1.415 0.225 3.586", "H 0.529 3.480 -0.667", "H 0.855 2.083 -1.384", "H 0.388 -2.857 2.624", "H 1.040 -1.892 0.349"], "saddle 2": ["O 1.141 2.906 2.792", "In 0.941 1.298 1.494", "O 2.477 0.868 0.107", "O 1.546 -0.400 2.646", "O -0.992 0.525 1.145", "In -0.745 -0.683 -1.539", "O -0.939 -2.058 -3.078", "O 1.386 -1.111 -1.082", "O -1.247 -1.855 0.316", "N -2.963 -0.196 -1.499", "O -0.178 1.260 -2.094", "O 0.218 2.866 -0.102", "O 1.211 -2.546 1.213", "H 1.515 2.591 3.628", "H 2.586 1.614 -0.501", "H 1.371 -1.752 1.832", "H -3.249 0.317 -2.338", "H -0.073 -2.446 -3.278", "H 1.862 -0.290 -0.678", "H -0.443 -2.320 0.661", "H -1.640 1.214 0.941", "H -3.535 -1.043 -1.451", "H -1.282 -1.004 0.867", "H -3.208 0.383 -0.692", "H -0.825 1.625 -2.715", "H 1.001 -0.460 3.445", "H 0.053 2.292 -0.929", "H 0.908 3.501 -0.348", "H 1.659 -3.313 1.598", "H 1.444 -1.784 -0.359"], "the products' complex": ["O 1.512 2.918 2.817", "In 1.019 1.277 1.639", "O 2.394 0.838 0.092", "O 1.703 -0.460 2.678", "O -1.009 0.676 1.801", "In -0.761 -0.733 -1.707", "O -0.796 -2.205 -3.154", "O 1.388 -1.128 -1.187", "O -1.232 -1.365 0.336", "N -3.016 -0.434 -1.909", "O -0.312 1.284 -1.994", "O 0.100 2.779 0.085", "O 1.081 -2.500 1.176", "H 2.042 2.619 3.571", "H 2.462 1.603 -0.498", "H 1.355 -1.759 1.816", "H -3.281 -0.117 -2.846", "H 0.095 -2.566 -3.270", "H 1.811 -0.306 -0.725", "H -0.498 -1.934 0.686", "H -1.586 1.381 1.471", "H -3.522 -1.307 -1.732", "H -1.200 -0.518 0.950", "H -3.369 0.260 -1.244", "H -0.977 1.693 -2.568", "H 1.237 -0.536 3.523", "H -0.076 2.229 -0.754", "H 0.735 3.464 -0.177", "H 1.294 -3.343 1.602", "H 1.407 -1.811 -0.476"], "saddle 3": ["O 0.473 2.939 1.792", "In 1.319 1.055 1.380", "O 1.753 1.720 -0.749", "O 3.336 1.286 1.950", "O -0.794 0.492 0.469", "In -1.148 -0.567 -1.531", "O -3.203 -0.450 -1.288", "O -0.092 1.035 -2.377", "O -0.056 -2.106 -0.610", "N -1.426 -1.696 -3.507", "O 1.895 -0.954 0.541", "O 0.648 -0.075 3.142", "O -1.517 -0.820 2.359", "H 0.493 3.092 2.748", "H 1.027 1.466 -1.433", "H -1.291 1.326 0.478", "H -1.927 -2.577 -3.365", "H -3.404 -0.023 -0.442", "H 0.229 0.828 -3.267", "H 0.236 -2.772 -1.250", "H -1.250 -0.179 1.335", "H -1.969 -1.146 -4.179", "H -0.516 -0.538 2.841", "H -0.534 -1.924 -3.955", "H 2.227 -1.539 1.240", "H 3.447 2.163 2.346", "H 0.558 0.511 3.909", "H 1.124 -1.463 0.081", "H -1.485 -1.764 2.142", "H 1.846 2.684 -0.800"], "intermediate 2": ["O 2.537 3.294 2.144", "In 1.030 1.915 1.622", "O 0.212 2.808 -0.099", "O 2.156 0.177 1.243", "O -0.730 0.277 0.981", "In -0.838 -0.852 -1.116", "O -2.852 -0.294 -1.255", "O -0.311 1.170 -1.948", "O -1.066 -2.691 -0.075", "N -0.533 -1.696 -3.206", "O 1.392 -0.957 -0.875", "O -0.129 1.947 3.343", "O -0.633 -1.921 2.383", "H 3.171 3.365 1.414", "H 0.766 3.550 -0.385", "H -1.585 0.723 1.101", "H 0.263 -1.261 -3.681", "H -3.406 -1.049 -1.010", "H -1.059 1.541 -2.441", "H -0.411 -3.332 -0.390", "H -0.720 -0.476 1.657", "H -0.361 -2.705 -3.189", "H -1.405 -2.115 2.935", "H -1.357 -1.542 -3.794", "H 1.685 -1.880 -0.820", "H 3.100 0.397 1.227", "H 0.247 2.596 3.957", "H 1.738 -0.497 -0.005", "H -0.814 -2.360 1.489", "H -0.085 1.867 -1.208"], "saddle 4": ["O 1.550 3.226 2.201", "In 1.234 1.319 1.436", "O 2.635 -0.195 1.017", "O 0.388 0.399 3.158", "O -0.801 0.814 0.465", "In -0.519 -0.975 -1.393", "O -0.524 -2.078 -3.176", "O 1.674 -1.452 -0.984", "O -0.997 -2.237 0.217", "N -2.692 -0.363 -1.654", "O 0.185 0.926 -2.193", "O 1.590 2.061 -0.580", "O -1.840 -0.747 2.254", "H 1.360 3.213 3.152", "H 2.683 -0.807 1.769", "H -1.270 1.598 0.135", "H -2.779 0.598 -1.995", "H 0.302 -2.577 -3.254", "H 2.229 -1.214 -1.743", "H -0.239 -2.804 0.421", "H -1.395 0.351 1.139", "H -3.171 -0.968 -2.326", "H -1.532 -1.429 1.589", "H -3.211 -0.418 -0.773", "H 0.698 0.779 -3.002", "H 1.077 -0.099 3.623", "H 1.422 3.013 -0.627", "H 0.876 1.497 -1.438", "H -1.011 -0.465 2.733", "H 2.082 -0.963 -0.172"]}, "run_times": ["search by a learned potential (OrbMol-v2) plus a model of solvation (30 atoms): 777 s on 32 vCPUs (Intel Xeon).", "convergence of saddles, with the descents to their ends, by B3LYP-D4 in C-PCM water, in PySCF, 7 runs (30 atoms): 695 to 1,217 s each on 16 vCPUs (AMD EPYC, Intel Xeon).", "relaxation of the lowest candidates by B3LYP-D4 in C-PCM water, in PySCF, 5 runs (30 atoms): 450 to 677 s each on 16 vCPUs (AMD EPYC, Intel Xeon).", "search by a learned potential (OrbMol-v2) plus a model of solvation, 10 runs (11 to 30 atoms): 42 to 2,352 s each on 16 vCPUs (AMD EPYC, Intel Xeon).", "vibrations by B3LYP-D4 in C-PCM water, in PySCF, 10 runs (30 atoms): 833 to 1,262 s each on 32 vCPUs (AMD EPYC, Intel Xeon).", "def2-TZVPD single points in PySCF, in four functionals in SMD water, and in ωB97M-V also in C-PCM and a vacuum, 12 runs (30 atoms): 743 to 1,259 s each on 8 vCPUs (AMD EPYC, Intel Xeon).", "relaxation of the lowest candidates by B3LYP-D4 in C-PCM water, in PySCF, 2 runs (17 atoms): 216 to 218 s each on 8 vCPUs (AMD EPYC, Intel Xeon).", "vibrations by B3LYP-D4 in C-PCM water, in PySCF, 2 runs (17 atoms): 328 to 355 s each on 16 vCPUs (AMD EPYC).", "def2-TZVPD single points in PySCF, in four functionals in SMD water, and in ωB97M-V also in C-PCM and a vacuum, 6 runs (4 to 17 atoms): 14 to 475 s each on 4 vCPUs (AMD EPYC, Intel Xeon).", "relaxation of the lowest candidates by B3LYP-D4 in C-PCM water, in PySCF, 4 runs (4 to 13 atoms): 19 to 154 s each on 4 vCPUs (AMD EPYC, Intel Xeon).", "vibrations by B3LYP-D4 in C-PCM water, in PySCF, 4 runs (4 to 13 atoms): 12 to 196 s each on 4 vCPUs (AMD EPYC).", "search by a learned potential (OrbMol-v2) plus a model of solvation, 2 runs (4 to 10 atoms): 14 to 211 s each on 4 vCPUs (AMD EPYC)."]}